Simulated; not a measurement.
{"formula": "GdPt2Si2", "space_group": "P4/nmm", "property": "magnetic moments under pressure", "method": {"name": "r²SCAN, from cells of slightly less and more volume with the shape and atoms relaxed, at 0 K", "program": "dft", "known_error": "In our tests of r²SCAN on three strongly magnetic metals, the net moment's fall with pressure was within 12% of the measured one in two of them, but three times too small in YFe₂, and in 29 crystals whose d ln m/d ln V was 1 or more, another meta-GGA found no magnetic order in half, and typically differed by a factor of two in the rest."}, "notes": ["The values leave out spin–orbit coupling.", "The remaining notes are on the crystal's structure and ground state.", "r²SCAN can choose the wrong magnetic order in a metal."], "caution": "The crystal's structure or ground state is in some doubt; see the notes after the results.", "values": {"log_moment_slope_with_log_volume": 0.02, "hydrostatic_bulk_modulus_GPa": 164}, "structure": {"origin_choice": 2, "cell": {"a": 4.199, "c": 9.826}, "sites": [["Gd", "2c", 0.25, 0.25, 0.2543], ["Pt", "2a", 0.75, 0.25, 0], ["Pt", "2c", 0.25, 0.25, 0.6232], ["Si", "2b", 0.75, 0.25, 0.5], ["Si", "2c", 0.25, 0.25, 0.8672]], "relaxed_in": "r²SCAN", "starting_structure": "a measured one from the Crystallography Open Database"}, "ground_state": {"method": "r²SCAN", "program": "dft", "energy_above_hull_meV_per_atom": 0, "magnetic_order": "antiferromagnetic", "kind_of_order_is_decided_in_this_method": false}, "notes_on_the_results": {"notes": ["With 2% less and more volume (steps of 0.02 in ln V), and the shape and atoms relaxed, in the same magnetic order, the pressure changes by +3.43 and −3.12 GPa, which is a bulk modulus of 164 GPa. Each 1% of volume changes a by 0.39% and c by 0.22%.", "The integral of the spin density's size, which is 1.46 μB per atom, changes by −0.04% when squeezed and by +0.04% when stretched, so d ln m/d ln V is 0.02.", "The remaining notes are on the crystal's structure and ground state.", "The magnetic order is undecided, since the lowest states are too close to rank with confidence."]}, "run_times": {"this_property": ["r²SCAN relaxation in a fixed cell, 8 runs (20 atoms, 294 k-points, spin-polarised): from 67 s (2 steps) to 1.8 min (3 steps) on 16 vCPUs (AMD EPYC), summing to 12 min."]}}